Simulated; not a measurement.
{"series": "The residual resistivity of W (bcc) with In on sites of W", "what_changes": "their number", "about": "These values are gathered from the members' own records, and the series may have further members that aren't given here. A pair of members is compared in the methods that have both. The methods disagree on it if two put it in opposite orders, each by more than any stated margin, and it's otherwise too close to tell if one is within that margin. Signs are counted likewise. A percentage is null where the mean size is within the margin. Agreement between methods doesn't show that they're right.", "quantities": [{"quantity": "the residual resistivity, in µΩ·cm", "methods_and_checks": ["The Kubo–Greenwood formula on plane-wave DFT in VASP, with our own extrapolation from an added scattering rate η to none, in three random supercells of about 200 sites, with their atoms at rest after relaxations by a learned potential and then PBEsol. The cells' scatter leaves a value unsure by several per cent or more, in all the methods alike, so close members' order is unsure. We didn't calculate whether a crystal would hold so much disorder. We compared about 680 of our results with about 3 defects for each 100 sites, in PBEsol, with the dilute limit by another method and program, which they needn't match exactly. In hosts with ample carriers, about 530 defects with no spin gave a median of 0.99 times that limit, with four fifths between 0.78 and 1.22 times, and all between 0.3 and 2.5. Another 70 weak scatterers, whose limit is under 5 µΩ·cm, gave 0.8 to 2.3 times, and 34 that were run with spin 0.2 to 1.9. In semimetals and other hosts with few carriers, 46 gave 0.1 to 3.3 times. That leaves out the cases that we call unresolved and ten whose guests lay in another place, and no larger amount was compared. The functionals share these errors, so their spread is no bound on them. This method narrowly passed its lab check on crystals. r²SCAN (or PBEsol, for three with moments) was off by a factor of 1.32 on average, where our limit for passing is 1.35, against the measured residual resistivities of 21 crystals with 2 to 26% of vacancies or solutes. It gave 0.6 to 1.3 times the measured value, but 3.5 times for one nitride whose perfect crystal is unstable. It put in the right order all ten pairs that differ only in amount, and whose measured values differ by over 20%. None had interstitials or exchanged atoms, and none was of NiAl, TiN, Ru, Mo, Rh or Ir."], "members": [{"member": "3.0 for each 100 of all its sites", "note": "Spin–orbit coupling, which these values lack, raised the resistivity of a lone defect of their sort by 42% in our other runs.", "r²SCAN": 30.9, "PBEsol": 26.5, "LDA": 25.3}, {"member": "12.0 for each 100 of all its sites", "note": "Spin–orbit coupling, which these values lack, raised the resistivity of a lone defect of their sort by 42% in our other runs.", "r²SCAN": 156.0, "PBEsol": 141.0, "LDA": 132.0}], "agreement": {"margin": 2.0, "all methods": {"on_each_member's_sign": {"agree": 2, "disagree": 0}, "on_each_pair's_order": {"agree": 1, "disagree": 0}}, "PBEsol against r²SCAN": {"on_each_member's_sign": {"agree": 2, "disagree": 0}, "on_each_pair's_order": {"agree": 1, "disagree": 0}, "mean_difference": -9.7, "mean_absolute_difference_as_percent_of_the_mean_size": 10.4, "mean_absolute_difference_in_changes_between_members_as_percent_of_their_mean_size": 8.5}, "LDA against r²SCAN": {"on_each_member's_sign": {"agree": 2, "disagree": 0}, "on_each_pair's_order": {"agree": 1, "disagree": 0}, "mean_difference": -14.8, "mean_absolute_difference_as_percent_of_the_mean_size": 15.8, "mean_absolute_difference_in_changes_between_members_as_percent_of_their_mean_size": 14.7}}}]}